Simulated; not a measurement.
{"material": "amorphous SiO₂/largely crystalline HfO₂ with an oxide layer of 50% Ag and 50% Sr, at 10.9×10¹⁴ cations/cm²", "family": "thinner and thicker dipole layers between amorphous silica and largely crystalline hafnia", "design": {"dopant": "Ag", "codopant": "Sr", "share": 50, "cations": 12}, "added_cations_1e14_per_cm2": {"Ag": 5.44, "Sr": 5.44}, "method": "Learned potentials made this structure. NEP89 quenched the two films, and PET-MAD relaxed them, and then, with every mass set to 25 u, melted the middle of the stack at 5000 K, held it at 3200 K for 4.5 ps, cooled it to 1400 K in 9 ps and then to 100 K, and relaxed it. r²SCAN at 500 eV (PAW, Γ point, dipole correction) then relaxed it for up to 12 steps, towards 0.12 eV/Å. Atoms tagged 0 stayed where the potentials put them, and those tagged 2 moved as one body. The undoped stacks' and crystalline oxides' values were calculated beforehand in the DFT code, with the same PAW files. A threshold shift is the vacuum step of a blank, which is the same stack with a layer of HfO₂, less this stack's. The blank's layer has as many cations as this one. What HSE06 adds to the blank is taken from a blank with eight. No cell was tested for whether bonds still join the silica to the hafnia.", "check_against_measurements": "At this dose the method failed its check. With La, Al and Y, mean shifts from the blank were 0.37 V off, where predicting no shift gives 0.29, though the three came out in the measured order. From the stack with no layer, which wasn't the check's zero, they were 0.20 V off. The measured values were interpolated or scaled from other doses, and the other elements and quantities are unchecked at this one. No measured shift was compared for Ag. Measured with Sr alone, in other stacks: the most negative of five caps of unknown dose (Kirsch et al., Applied Physics Letters, 2008), whose shifts were 0.25 to 0.6 V in size (Sivasubramani et al., VLSI Symposium 2007).", "limits": "There is no silicon channel, gate metal or fixed charge, and the layer was put at the interface by hand. The potentials have no explicit long-range electrostatics. PET-MAD's energies favour large dipoles more than r²SCAN's do, so it probably exaggerates differences between layers. The slab's free faces can set its gap. The melt's height is fixed by an assumed volume for each oxide, which the added thickness mostly repeats.", "note": "This is one small glass. Its step scatters from glass to glass by 0.6 to 1.2 V, depending on the layer, so only the mean of many is a prediction. A state's shares are as the DFT code divides it among the atoms, and another division would give other shares.", "zero_of_the_shifts": "The blank only adds HfO₂ to HfO₂, which should shift nothing, yet its vacuum step lies 0.41 ± 0.05 V from that of the stack with no layer, for an unknown cause. So the zero of these shifts is unsure by about that much, and those from the blank were mostly more negative than the measured ones.", "threshold_shift_of_all_cells_V": {"mean": -1.502, "standard_error": 0.084, "cells": 121, "mean_from_the_stack_with_no_layer": -1.075}, "r2SCAN": {"vacuum_step_hafnia_less_silica_eV": 0.443, "slab_gap_eV": 1.827, "highest_filled_state_shares": {"Si": 0.0, "O": 0.57, "Hf": 0.02, "Sr": 0.02, "Ag": 0.39}, "lowest_empty_state_shares": {"Si": 0.04, "O": 0.37, "Hf": 0.01, "Sr": 0.03, "Ag": 0.55}, "threshold_shift_V": -2.056, "largest_force_left_eV_per_angstrom": 0.075, "dopants": {"Ag": {"effective_coordination_number": 2.79, "oxygen_bond_angstrom": 2.248, "share_of_its_oxygens_on_Si": 0.69, "share_of_its_oxygens_on_Hf": 0.38}, "Sr": {"effective_coordination_number": 5.25, "oxygen_bond_angstrom": 2.518, "share_of_its_oxygens_on_Si": 0.46, "share_of_its_oxygens_on_Hf": 0.62}}, "Si_O_Si_bridges": 43, "oxygens_on_one_Si": 10, "O_O_bonds": 0}, "structure_from_the_learned_potentials": {"cell_angstrom": [10.5, 10.5, 30.0], "elements": "Si O Si O O Si Si O Si O O O O Si O Si O O O O Si O Si O O Si Si Si O O O O Si O O Si O O O Si O O O Si O Si O O O O O O O Si Si O O O O O O O Si Si Si O Si O O Si O O Hf Hf Hf Hf Hf O O O Hf Hf O Hf Hf O O O O O O Hf O O O O O O Hf Hf O Hf O O O O O O Hf O O O Hf O Hf O Hf Hf O O O O O Hf O Hf O O O O O Hf Hf O Hf Hf O O O O O O O O Sr Ag Sr O O Ag O Ag O O Sr Ag O O Ag Sr O Ag Sr Sr O", "tags": "111100101001000000000101111000010101001010100010101100110001111111110011222122222111221121121212111112121112121222121121221212121221122121112122111111111111111111111", "positions_angstrom": [[7.857, 5.135, 9.034], [4.968, 3.108, 14.897], [0.829, 1.302, 11.752], [10.17, 0.248, 12.354], [0.617, 8.298, 5.92], [5.634, 7.336, 8.601], [4.786, 6.91, 12.822], [6.863, 6.361, 9.05], [9.167, 9.898, 11.334], [8.092, 10.269, 7.996], [0.619, 5.64, 6.056], [4.884, 8.063, 9.833], [3.835, 1.949, 5.43], [0.667, 4.243, 6.886], [4.625, 6.351, 7.775], [8.202, 0.136, 6.402], [4.425, 3.103, 7.671], [7.179, 9.641, 5.59], [0.771, 4.534, 8.484], [8.822, 2.155, 8.631], [4.677, 1.736, 8.51], [3.661, 7.817, 12.046], [8.435, 2.931, 7.264], [2.381, 9.167, 10.064], [5.477, 5.797, 11.825], [2.623, 9.362, 16.284], [3.88, 1.237, 11.451], [1.352, 7.004, 6.516], [7.817, 1.752, 6.279], [5.42, 7.312, 5.428], [9.778, 3.491, 6.564], [8.153, 0.419, 10.543], [3.579, 0.453, 6.073], [6.822, 3.868, 12.999], [2.006, 3.444, 6.453], [3.797, 8.806, 10.757], [9.753, 10.49, 5.922], [1.272, 7.04, 8.15], [3.765, 9.82, 15.194], [5.799, 8.831, 5.995], [4.437, 10.204, 11.35], [2.869, 7.014, 5.968], [0.928, 0.887, 10.176], [7.788, 0.97, 9.045], [6.238, 1.427, 8.834], [0.658, 9.84, 6.418], [7.576, 4.494, 10.547], [2.009, 0.063, 5.863], [9.284, 5.872, 8.916], [0.725, 9.852, 8.027], [4.788, 2.147, 12.436], [6.917, 1.493, 13.924], [3.978, 0.544, 7.651], [3.627, 3.347, 6.276], [7.719, 7.729, 13.218], [10.169, 9.136, 10.307], [5.976, 8.555, 7.588], [4.214, 4.76, 5.677], [7.401, 4.099, 7.787], [1.188, 8.838, 15.641], [8.297, 8.859, 12.203], [3.901, 1.852, 9.96], [6.945, 5.099, 11.921], [0.431, 5.998, 9.136], [5.845, 2.65, 13.599], [4.05, 6.305, 14.091], [0.965, 9.839, 9.6], [6.063, 7.908, 13.249], [4.566, 9.791, 5.512], [4.319, 6.324, 6.172], [0.319, 2.68, 12.363], [0.869, 6.287, 10.626], [6.98, 4.284, 23.04], [9.568, 2.531, 24.138], [4.317, 9.534, 24.131], [7.928, 0.748, 19.008], [9.57, 9.531, 24.136], [8.421, 0.785, 24.564], [5.571, 6.032, 22.555], [2.849, 6.033, 22.751], [1.734, 4.284, 23.042], [2.814, 7.735, 19.19], [2.441, 0.315, 17.068], [5.362, 2.543, 20.403], [9.567, 6.03, 24.138], [5.611, 4.287, 24.515], [2.107, 3.865, 16.749], [3.998, 5.848, 18.708], [0.361, 7.786, 24.504], [0.226, 1.693, 15.611], [3.19, 8.006, 17.057], [1.734, 7.785, 23.034], [9.4, 6.447, 18.656], [8.419, 4.284, 24.566], [7.518, 0.378, 16.974], [0.36, 4.28, 24.512], [6.664, 4.316, 20.818], [9.412, 0.771, 20.548], [8.047, 7.822, 19.385], [0.285, 3.002, 17.047], [4.248, 7.725, 20.583], [6.983, 7.779, 23.036], [1.522, 6.007, 18.913], [2.846, 2.536, 22.754], [1.469, 0.778, 20.835], [6.728, 9.437, 19.026], [1.51, 7.724, 20.882], [0.322, 2.526, 22.556], [10.486, 2.512, 20.423], [8.101, 6.03, 22.744], [6.743, 7.743, 20.967], [5.568, 2.542, 22.555], [6.984, 0.784, 23.036], [2.846, 9.535, 22.743], [5.336, 9.566, 20.498], [5.61, 0.786, 24.503], [2.765, 0.726, 19.18], [0.097, 9.531, 20.423], [8.42, 7.777, 24.564], [6.73, 0.775, 20.854], [8.096, 2.536, 22.75], [3.17, 7.788, 24.561], [6.64, 6.451, 18.73], [4.317, 2.536, 24.141], [9.253, 9.451, 18.722], [1.731, 0.784, 23.037], [1.344, 2.545, 18.891], [3.17, 0.782, 24.562], [9.468, 7.804, 20.82], [0.319, 9.535, 22.551], [5.611, 7.784, 24.507], [5.427, 5.974, 20.358], [2.74, 4.221, 19.25], [3.17, 4.287, 24.572], [4.319, 6.035, 24.14], [0.095, 6.035, 20.404], [5.57, 9.53, 22.548], [3.875, 2.502, 18.823], [4.189, 0.802, 20.689], [1.507, 4.266, 20.887], [0.326, 6.029, 22.557], [6.598, 2.342, 18.799], [0.36, 0.779, 24.51], [8.093, 9.531, 22.754], [3.927, 5.348, 16.258], [5.608, 10.176, 13.843], [7.973, 4.382, 18.55], [7.948, 6.212, 12.602], [9.384, 2.238, 18.433], [8.957, 6.072, 15.495], [1.513, 9.404, 19.004], [6.106, 2.086, 16.566], [9.543, 4.28, 20.365], [9.418, 4.192, 16.207], [9.078, 2.702, 14.054], [0.663, 4.55, 11.619], [8.325, 7.925, 14.699], [4.177, 4.261, 20.657], [0.394, 7.212, 17.145], [9.598, 9.989, 16.201], [2.418, 1.158, 12.239], [2.077, 7.448, 14.158], [5.624, 9.238, 16.935], [2.777, 1.763, 15.105], [4.068, 9.601, 18.87]]}, "structure_after_r2SCAN": {"cell_angstrom": [10.5, 10.5, 30.0], "elements": "Si O Si O O Si Si O Si O O O O Si O Si O O O O Si O Si O O Si Si Si O O O O Si O O Si O O O Si O O O Si O Si O O O O O O O Si Si O O O O O O O Si Si Si O Si O O Si O O Hf Hf Hf Hf Hf O O O Hf Hf O Hf Hf O O O O O O Hf O O O O O O Hf Hf O Hf O O O O O O Hf O O O Hf O Hf O Hf Hf O O O O O Hf O Hf O O O O O Hf Hf O Hf Hf O O O O O O O O Sr Ag Sr O O Ag O Ag O O Sr Ag O O Ag Sr O Ag Sr Sr O", "tags": "111100101001000000000101111000010101001010100010101100110001111111110011222122222111221121121212111112121112121222121121221212121221122121112122111111111111111111111", "positions_angstrom": [[7.869, 5.143, 9.001], [5.167, 2.782, 14.787], [0.8, 1.242, 11.69], [10.148, 0.186, 12.304], [0.617, 8.298, 5.92], [5.634, 7.336, 8.601], [4.799, 6.725, 12.664], [6.863, 6.361, 9.05], [9.136, 9.811, 11.312], [8.092, 10.269, 7.996], [0.619, 5.64, 6.056], [4.902, 8.101, 9.796], [3.835, 1.949, 5.43], [0.667, 4.243, 6.886], [4.625, 6.351, 7.775], [8.202, 0.136, 6.402], [4.425, 3.103, 7.671], [7.179, 9.641, 5.59], [0.771, 4.534, 8.484], [8.822, 2.155, 8.631], [4.677, 1.736, 8.51], [3.695, 7.712, 11.946], [8.435, 2.931, 7.264], [2.353, 9.094, 10.054], [5.54, 5.717, 11.578], [2.806, 8.544, 15.7], [3.816, 1.206, 11.382], [1.352, 7.004, 6.516], [7.817, 1.752, 6.279], [5.42, 7.312, 5.428], [9.778, 3.491, 6.564], [8.144, 0.355, 10.518], [3.579, 0.453, 6.073], [6.821, 3.773, 12.867], [2.006, 3.444, 6.453], [3.787, 8.772, 10.734], [9.753, 10.49, 5.922], [1.272, 7.04, 8.15], [4.034, 8.986, 14.721], [5.799, 8.831, 5.995], [4.394, 10.185, 11.302], [2.869, 7.014, 5.968], [0.903, 0.827, 10.124], [7.788, 0.97, 9.045], [6.238, 1.427, 8.834], [0.658, 9.84, 6.418], [7.626, 4.372, 10.428], [2.009, 0.063, 5.863], [9.292, 5.901, 8.884], [0.725, 9.852, 8.027], [4.678, 2.195, 12.3], [6.907, 1.255, 13.362], [3.978, 0.544, 7.651], [3.627, 3.347, 6.276], [7.74, 7.518, 13.124], [10.148, 9.058, 10.282], [5.976, 8.555, 7.588], [4.214, 4.76, 5.677], [7.401, 4.099, 7.787], [1.387, 8.07, 14.992], [8.304, 8.764, 12.212], [3.824, 1.827, 9.897], [6.971, 4.983, 11.785], [0.43, 6.0, 9.13], [5.883, 2.495, 13.369], [4.016, 5.909, 13.75], [0.947, 9.775, 9.595], [6.09, 7.656, 13.195], [4.566, 9.791, 5.512], [4.319, 6.324, 6.172], [0.25, 2.643, 12.169], [0.878, 6.295, 10.625], [7.178, 3.43, 22.474], [9.765, 1.676, 23.573], [4.515, 8.679, 23.565], [8.097, -0.083, 18.499], [9.768, 8.676, 23.57], [8.618, -0.07, 23.998], [5.769, 5.177, 21.99], [3.047, 5.178, 22.185], [1.931, 3.43, 22.477], [3.005, 6.916, 18.676], [2.525, -0.538, 16.514], [5.526, 1.7, 19.86], [9.764, 5.175, 23.572], [5.809, 3.432, 23.949], [2.284, 3.197, 16.382], [4.166, 5.073, 18.215], [0.559, 6.931, 23.939], [0.455, 1.186, 15.16], [3.282, 7.185, 16.519], [1.932, 6.93, 22.469], [9.58, 5.617, 18.093], [8.617, 3.43, 24.001], [7.711, -0.389, 16.415], [0.558, 3.425, 23.946], [6.85, 3.494, 20.26], [9.591, -0.06, 20.004], [8.241, 6.989, 18.817], [0.406, 2.41, 16.637], [4.436, 6.907, 20.068], [7.18, 6.924, 22.47], [1.69, 5.18, 18.35], [3.044, 1.681, 22.189], [1.653, -0.067, 20.275], [6.918, 8.609, 18.45], [1.696, 6.88, 20.322], [0.52, 1.672, 21.991], [10.687, 1.662, 19.893], [8.299, 5.175, 22.179], [6.94, 6.895, 20.392], [5.766, 1.687, 21.989], [7.182, -0.071, 22.471], [3.044, 8.68, 22.177], [5.525, 8.721, 19.932], [5.808, -0.069, 23.938], [2.946, -0.129, 18.63], [0.274, 8.691, 19.883], [8.618, 6.922, 23.998], [6.915, -0.09, 20.301], [8.294, 1.681, 22.184], [3.368, 6.933, 23.996], [6.797, 5.647, 18.15], [4.515, 1.681, 23.575], [9.437, 8.633, 18.186], [1.929, -0.071, 22.471], [1.522, 1.699, 18.341], [3.368, -0.072, 23.996], [9.652, 6.958, 20.261], [0.517, 8.68, 21.985], [5.809, 6.93, 23.942], [5.609, 5.151, 19.816], [2.92, 3.386, 18.677], [3.368, 3.432, 24.006], [4.517, 5.18, 23.575], [0.283, 5.198, 19.846], [5.767, 8.675, 21.982], [4.055, 1.636, 18.217], [4.369, -0.046, 20.124], [1.702, 3.418, 20.318], [0.524, 5.174, 21.992], [6.798, 1.513, 18.309], [0.558, -0.076, 23.945], [8.291, 8.676, 22.188], [3.993, 4.814, 15.81], [5.604, 10.097, 13.774], [8.092, 3.558, 18.059], [8.021, 6.087, 12.375], [9.559, 1.396, 17.853], [8.96, 5.545, 15.248], [1.674, 8.567, 18.459], [6.249, 1.245, 16.101], [9.753, 3.43, 19.765], [9.5, 3.592, 15.808], [9.078, 2.195, 13.847], [0.659, 4.542, 11.602], [8.328, 7.524, 14.615], [4.371, 3.41, 20.066], [0.648, 6.443, 16.594], [9.995, 9.422, 15.871], [2.372, 1.081, 12.187], [1.7, 6.666, 13.245], [5.965, 8.304, 16.311], [3.005, 1.25, 14.977], [4.248, 8.745, 18.302]]}, "run_times": ["melt and quench of 2 cells with the learned potential PET-MAD, 64 runs (165 atoms): 2,866 to 7,043 s each on 4 vCPUs (AMD EPYC, Intel Xeon).", "r²SCAN relaxation, 124 runs (165 atoms): 115 to 1,288 s each on 16 vCPUs (AMD EPYC, Intel Xeon).", "HSE06 single point, 4 runs (165 atoms): 513 to 999 s each on 16 vCPUs (AMD EPYC, Intel Xeon)."]}